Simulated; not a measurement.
{"formula": "Sc2ZrO", "space_group": "Cmmm", "property": "orbital make-up of the electronic states", "method": {"name": "r²SCAN, with Löwdin's projections of the states", "program": "our DFT code", "known_error": "In our tests on 61 crystals, our DFT code and VASP agreed within 0.05 eV on a centre and 1 point on a share nine times in ten, but another choice of orbitals often changes a share by 10 to 60% of itself, and typically moves a centre by 0.1 eV, or by 0.3 for an early metal's d and 0.7 for a metal's p."}, "notes": ["Our DFT code projects the states on free atoms' orbitals, made orthogonal by Löwdin's method, and our own script averages over energy, so counts and shares are approximate.", "A shell's centre is the mean energy of the middle 80% of its filled states, over all its element's atoms, and its marks are the means around their 10% and 90% points. Its count includes its share of the bonds, so a formally empty shell has one too.", "What a shell has below the lowest energy that is counted, as in the 2s bands of N, O and F, is left out, so its count can be short.", "Energies are from the Fermi level, and states are counted down to −12 eV. A shell may have gaps between its marks, so its centre is a mean and needn't be a level. Weight in a distant band can pull a mark far out, and the centre too.", "Densities of states are of both spins, and are converged to about 5%, except beside narrow peaks and in dips. Those at the Fermi level are averaged over about 0.1 eV, so beside a steep edge they take in its tail.", "The rest of the states lies in shells that aren't named, such as most elements' outer s, or in no orbital, as between the atoms. Most metals' empty p shells aren't projected on, so their neighbours' counts and shares take in part of that weight.", "The d shell of Sc is wide enough to take in part of the neighbours' states, so its weight in the filled states and at the Fermi level can be too high."], "structure": {"cell": {"a": 5.199, "b": 8.727, "c": 6.297}, "sites": [["Sc", "8n", 0, 0.332, 0.2467], ["Zr", "2a", 0, 0, 0], ["Zr", "2d", 0, 0, 0.5], ["O", "4e", 0.25, 0.25, 0]], "relaxed_in": "r²SCAN", "starting_structure": "a calculated one from the Alexandria database"}, "values": {"filled_shells": {"Sc 3d": {"electrons_per_atom": 1.7, "centre_eV": -1.6, "lower_mark_eV": -6.2, "upper_mark_eV": -0.2}, "Zr 4d": {"electrons_per_atom": 3.0, "centre_eV": -1.12, "lower_mark_eV": -3.4, "upper_mark_eV": -0.3}, "O 2p": {"electrons_per_atom": 4.9, "centre_eV": -6.12, "lower_mark_eV": -7.0, "upper_mark_eV": -4.4}}, "states_at_the_fermi_level_per_eV_per_atom": 0.78, "mean_states_per_eV_per_atom_in_ranges_from_the_fermi_level": {"−1.5 to 0 eV": 0.93, "−0.3 to 0 eV": 0.77, "0 to 0.3 eV": 0.82, "0 to 1.5 eV": 0.66}, "shares_at_the_fermi_level_percent": {"Sc 3d": 54, "Zr 4d": 29, "O 2p": 1, "the rest": 15}, "states_at_the_fermi_level_per_eV_per_atom_of_its_element": {"Sc 3d": 0.85, "Zr 4d": 0.91, "O 2p": 0.046}}, "ground_state": {"method": "r²SCAN", "program": "our DFT code", "energy_above_hull_meV_per_atom": 89, "magnetic_order": "none"}, "notes_on_the_results": {"notes": ["Within 1.5 eV of the Fermi level the density of states, per eV and atom and averaged over about 0.1 eV, is highest (1.17) at −1.40 eV. It stays above half of that from −1.73 to +0.38 eV, which reaches beyond those 1.5 eV. Within 1.5 eV of the Fermi level it is lowest (0.45) at +0.50 eV.", "The remaining notes are on the crystal's structure and ground state.", "Another structure of this formula, one from Alexandria in space group P6_3/mmc, lies 56 meV per atom below the crystal."]}, "run_times": {"this_property": ["Our DFT code, r²SCAN single point with density of states (8 atoms, 384 k-points, 2,475-point k-mesh for the density of states): 18 s on 16 vCPUs (AMD EPYC)."]}}